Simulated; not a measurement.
{"material": "amorphous Ga₂Hf₂O₇ on GaN", "family": "amorphous insulators on GaN and silicon carbide", "design": {"channel": "GaN", "host": "Hf", "guest": "Ga", "share": 0.5, "nitrogen": 0}, "what": "one periodic stack of amorphous Ga₂Hf₂O₇ and GaN(0001), with two interfaces", "formula": "Ga140Hf20H18N120O79", "method": "Quenched from the melt with the learned potential PET-MAD, and partly relaxed in r²SCAN with the channel's inner planes held. The barriers use this stack's line-up, HSE06 edges for the channel, and dielectric-dependent PBE0 edges for the vibrating glass. The channel is two mirrored halves, whose backs are capped with hydrogen and face each other across a gap.", "check_against_measurements": {"summary": "Barriers for holes were compared with 18 photoemission values from three groups, mostly of simple oxides on GaN. A change of insulator within one group's values was 0.63 eV off, against 1.03 eV for predicting no change, but among the metal oxides alone it was hardly better than predicting no change. Barriers for electrons failed the same check (1.6 eV off, no better than no change), and oxynitrides, the interface's own dipole and the other properties are unchecked.", "properties": {"barrier for holes": {"bar": "missed, with an error in a change of 0.63 eV, where 0.5 was allowed and predicting no change gives 1.03", "least_change_taken_as_resolved": "0.65 eV"}}, "failed": {"barrier for electrons": "an error in a change of 1.63 eV, against a bar of 0.50 and 1.60 for predicting no change"}}, "known_limit": "Against 12 measured cases on GaN and SiC, ten of this method's conduction edges were within about 0.8 eV, as often high as low. MgO's was about 3 eV too low, and that of an oxide of Al and Ti 1.5 eV too high. So a change in the barrier for electrons between insulators was no better than predicting none.", "caveats": ["By our own rule, a cell is partly crystallised if its cations' strongest Bragg peak is over half a perfect crystal's. Glassy ones have 0.15 to 0.4 of it, and some lie between.", "The hybrid's gaps of these glasses can miss those of real films by about 2 eV either way. Silica's is 9.9 eV against a measured 8.9 (Afanas'ev and Stesmans, 2000), and MgO's barriers on GaN are 2.3 eV for holes and 0.1 for electrons, against a measured 1.2 and 2.8 (Supardan and colleagues, 2019)."], "against_photoemission": "This very pair wasn't compared. In the check's Ga₂O₃ on GaN, the insulator's conduction edge over the channel's valence edge is 0.38 eV below one group's measured value, and the barrier for holes is within 0.1 eV of one group's measured value. In the check's HfO₂ on GaN, the barrier for holes is 0.31 eV above the median of 2 series of measurements (whose values span 1.3 eV). This design may miss by another amount.", "quench_ps": 13.8, "partly_crystallised": false, "strongest_bragg_peak_of_the_cations": 0.294, "barriers_ev": {"electrons": 1.564, "holes": 0.88}, "r2scan_gap_at_one_k_point_ev": 2.13, "largest_force_left_ev_angstrom": 0.068, "structure_from_learned_potential": {"lattice_angstrom": [[9.567, 5.524, 0.0], [-9.567, 5.524, 0.0], [0.0, 0.0, 46.395]], "sites_fractional": [["Ga", 0.9993, 0.4986, 0.6029], ["Ga", 0.1565, 0.8297, 0.6032], ["Ga", 0.9934, 0.9939, 0.6034], ["Ga", 0.1627, 0.3319, 0.6034], ["Ga", 0.3295, 0.6686, 0.6035], ["Ga", 0.3268, 0.1639, 0.608], ["Ga", 0.4937, 0.4923, 0.6045], ["Ga", 0.6636, 0.8292, 0.6053], ["Ga", 0.5034, 0.0061, 0.603], ["Ga", 0.6691, 0.3361, 0.6025], ["Ga", 0.8244, 0.6598, 0.6049], ["Ga", 0.836, 0.1715, 0.606], ["N", 0.1647, 0.6679, 0.5896], ["N", 0.3294, 0.9987, 0.5928], ["N", 0.1635, 0.1631, 0.5913], ["N", 0.3305, 0.5008, 0.5916], ["N", 0.4995, 0.835, 0.5911], ["N", 0.4942, 0.3242, 0.5908], ["N", 0.6599, 0.6621, 0.5911], ["N", 0.8283, 0.9999, 0.5921], ["N", 0.67, 0.1694, 0.5902], ["N", 0.835, 0.5028, 0.5898], ["N", 0.9895, 0.8276, 0.5899], ["N", 0.9981, 0.332, 0.5896], ["Ga", 0.1665, 0.6669, 0.5481], ["Ga", 0.3328, 0.0007, 0.5494], ["Ga", 0.167, 0.1661, 0.549], ["Ga", 0.3331, 0.5002, 0.5489], ["Ga", 0.5003, 0.8335, 0.5488], ["Ga", 0.4986, 0.3313, 0.5488], ["Ga", 0.666, 0.6662, 0.5489], ["Ga", 0.8324, 0.0004, 0.5492], ["Ga", 0.668, 0.1673, 0.5484], ["Ga", 0.834, 0.5011, 0.5481], ["Ga", 0.9981, 0.8322, 0.5482], ["Ga", 0.9994, 0.3327, 0.5482], ["N", 0.0, 0.5, 0.535], ["N", 0.1667, 0.8333, 0.535], ["N", 0.0, 0.0, 0.535], ["N", 0.1667, 0.3333, 0.535], ["N", 0.3333, 0.6667, 0.535], ["N", 0.3333, 0.1667, 0.535], ["N", 0.5, 0.5, 0.535], ["N", 0.6667, 0.8333, 0.535], ["N", 0.5, 0.0, 0.535], ["N", 0.6667, 0.3333, 0.535], ["N", 0.8333, 0.6667, 0.535], ["N", 0.8333, 0.1667, 0.535], ["Ga", 0.0, 0.5, 0.4928], ["Ga", 0.1667, 0.8333, 0.4928], ["Ga", 0.0, 0.0, 0.4928], ["Ga", 0.1667, 0.3333, 0.4928], ["Ga", 0.3333, 0.6667, 0.4928], ["Ga", 0.3333, 0.1667, 0.4928], ["Ga", 0.5, 0.5, 0.4928], ["Ga", 0.6667, 0.8333, 0.4928], ["Ga", 0.5, 0.0, 0.4928], ["Ga", 0.6667, 0.3333, 0.4928], ["Ga", 0.8333, 0.6667, 0.4928], ["Ga", 0.8333, 0.1667, 0.4928], ["N", 0.1667, 0.6667, 0.479], ["N", 0.3333, 1.0, 0.479], ["N", 0.1667, 0.1667, 0.479], ["N", 0.3333, 0.5, 0.479], ["N", 0.5, 0.8333, 0.479], ["N", 0.5, 0.3333, 0.479], ["N", 0.6667, 0.6667, 0.479], ["N", 0.8333, 1.0, 0.479], ["N", 0.6667, 0.1667, 0.479], ["N", 0.8333, 0.5, 0.479], ["N", 0.0, 0.8333, 0.479], ["N", 1.0, 0.3333, 0.479], ["Ga", 0.1667, 0.6667, 0.4368], ["Ga", 0.3333, 1.0, 0.4368], ["Ga", 0.1667, 0.1667, 0.4368], ["Ga", 0.3333, 0.5, 0.4368], ["Ga", 0.5, 0.8333, 0.4368], ["Ga", 0.5, 0.3333, 0.4368], ["Ga", 0.6667, 0.6667, 0.4368], ["Ga", 0.8333, 1.0, 0.4368], ["Ga", 0.6667, 0.1667, 0.4368], ["Ga", 0.8333, 0.5, 0.4368], ["Ga", 0.0, 0.8333, 0.4368], ["Ga", 1.0, 0.3333, 0.4368], ["N", 0.0, 0.5, 0.423], ["N", 0.1667, 0.8333, 0.423], ["N", 0.0, 0.0, 0.423], ["N", 0.1667, 0.3333, 0.423], ["N", 0.3333, 0.6667, 0.423], ["N", 0.3333, 0.1667, 0.423], ["N", 0.5, 0.5, 0.423], ["N", 0.6667, 0.8333, 0.423], ["N", 0.5, 0.0, 0.423], ["N", 0.6667, 0.3333, 0.423], ["N", 0.8333, 0.6667, 0.423], ["N", 0.8333, 0.1667, 0.423], ["Ga", 0.0, 0.5, 0.3808], ["Ga", 0.1667, 0.8333, 0.3808], ["Ga", 0.0, 0.0, 0.3808], ["Ga", 0.1667, 0.3333, 0.3808], ["Ga", 0.3333, 0.6667, 0.3808], ["Ga", 0.3333, 0.1667, 0.3808], ["Ga", 0.5, 0.5, 0.3808], ["Ga", 0.6667, 0.8333, 0.3808], ["Ga", 0.5, 0.0, 0.3808], ["Ga", 0.6667, 0.3333, 0.3808], ["Ga", 0.8333, 0.6667, 0.3808], ["Ga", 0.8333, 0.1667, 0.3808], ["N", 0.1667, 0.6667, 0.367], ["N", 0.3333, 1.0, 0.367], ["N", 0.1667, 0.1667, 0.367], ["N", 0.3333, 0.5, 0.367], ["N", 0.5, 0.8333, 0.367], ["N", 0.5, 0.3333, 0.367], ["N", 0.6667, 0.6667, 0.367], ["N", 0.8333, 1.0, 0.367], ["N", 0.6667, 0.1667, 0.367], ["N", 0.8333, 0.5, 0.367], ["N", 0.0, 0.8333, 0.367], ["N", 1.0, 0.3333, 0.367], ["H", 0.3333, 1.0, 0.3451], ["H", 0.1667, 0.1667, 0.3451], ["H", 0.3333, 0.5, 0.3451], ["H", 0.5, 0.8333, 0.3451], ["H", 0.6667, 0.6667, 0.3451], ["H", 0.6667, 0.1667, 0.3451], ["H", 0.8333, 0.5, 0.3451], ["H", 0.0, 0.8333, 0.3451], ["H", 1.0, 0.3333, 0.3451], ["Ga", 0.0014, 0.5038, 0.0014], ["Ga", 0.1661, 0.8388, 0.0003], ["Ga", 0.0022, 0.0104, 0.0011], ["Ga", 0.167, 0.3379, 0.9999], ["Ga", 0.3338, 0.674, 0.0006], ["Ga", 0.3362, 0.1738, 0.9982], ["Ga", 0.5027, 0.5051, 0.999], ["Ga", 0.6666, 0.8375, 0.002], ["Ga", 0.5022, 0.0069, 0.003], ["Ga", 0.6698, 0.3363, 0.9981], ["Ga", 0.8353, 0.6747, 0.9997], ["Ga", 0.8347, 0.1715, 0.9998], ["N", 0.1668, 0.6725, 0.0142], ["N", 0.3319, 0.0053, 0.0134], ["N", 0.1721, 0.1728, 0.0142], ["N", 0.3366, 0.5072, 0.0129], ["N", 0.4997, 0.838, 0.015], ["N", 0.5045, 0.3389, 0.0128], ["N", 0.6674, 0.6696, 0.014], ["N", 0.8329, 0.0038, 0.0144], ["N", 0.6699, 0.1738, 0.0145], ["N", 0.8325, 0.5051, 0.0126], ["N", 0.0007, 0.8399, 0.0138], ["N", 0.002, 0.3387, 0.0147], ["Ga", 0.1668, 0.6674, 0.0562], ["Ga", 0.3326, 0.0011, 0.0558], ["Ga", 0.1681, 0.1676, 0.0559], ["Ga", 0.3339, 0.5007, 0.0554], ["Ga", 0.4997, 0.8335, 0.0566], ["Ga", 0.5009, 0.3339, 0.0551], ["Ga", 0.6666, 0.6664, 0.056], ["Ga", 0.8334, 0.0008, 0.0562], ["Ga", 0.6681, 0.1685, 0.0561], ["Ga", 0.8325, 0.5001, 0.0554], ["Ga", 1.0, 0.8341, 0.0559], ["Ga", 0.0005, 0.3336, 0.0561], ["N", 0.0, 0.5, 0.0698], ["N", 0.1667, 0.8333, 0.0698], ["N", 0.0, 0.0, 0.0698], ["N", 0.1667, 0.3333, 0.0698], ["N", 0.3333, 0.6667, 0.0698], ["N", 0.3333, 0.1667, 0.0698], ["N", 0.5, 0.5, 0.0698], ["N", 0.6667, 0.8333, 0.0698], ["N", 0.5, 0.0, 0.0698], ["N", 0.6667, 0.3333, 0.0698], ["N", 0.8333, 0.6667, 0.0698], ["N", 0.8333, 0.1667, 0.0698], ["Ga", 0.0, 0.5, 0.112], ["Ga", 0.1667, 0.8333, 0.112], ["Ga", 0.0, 0.0, 0.112], ["Ga", 0.1667, 0.3333, 0.112], ["Ga", 0.3333, 0.6667, 0.112], ["Ga", 0.3333, 0.1667, 0.112], ["Ga", 0.5, 0.5, 0.112], ["Ga", 0.6667, 0.8333, 0.112], ["Ga", 0.5, 0.0, 0.112], ["Ga", 0.6667, 0.3333, 0.112], ["Ga", 0.8333, 0.6667, 0.112], ["Ga", 0.8333, 0.1667, 0.112], ["N", 0.1667, 0.6667, 0.1258], ["N", 0.3333, 1.0, 0.1258], ["N", 0.1667, 0.1667, 0.1258], ["N", 0.3333, 0.5, 0.1258], ["N", 0.5, 0.8333, 0.1258], ["N", 0.5, 0.3333, 0.1258], ["N", 0.6667, 0.6667, 0.1258], ["N", 0.8333, 1.0, 0.1258], ["N", 0.6667, 0.1667, 0.1258], ["N", 0.8333, 0.5, 0.1258], ["N", 0.0, 0.8333, 0.1258], ["N", 1.0, 0.3333, 0.1258], ["Ga", 0.1667, 0.6667, 0.1679], ["Ga", 0.3333, 1.0, 0.1679], ["Ga", 0.1667, 0.1667, 0.1679], ["Ga", 0.3333, 0.5, 0.1679], ["Ga", 0.5, 0.8333, 0.1679], ["Ga", 0.5, 0.3333, 0.1679], ["Ga", 0.6667, 0.6667, 0.1679], ["Ga", 0.8333, 1.0, 0.1679], ["Ga", 0.6667, 0.1667, 0.1679], ["Ga", 0.8333, 0.5, 0.1679], ["Ga", 0.0, 0.8333, 0.1679], ["Ga", 1.0, 0.3333, 0.1679], ["N", 0.0, 0.5, 0.1817], ["N", 0.1667, 0.8333, 0.1817], ["N", 0.0, 0.0, 0.1817], ["N", 0.1667, 0.3333, 0.1817], ["N", 0.3333, 0.6667, 0.1817], ["N", 0.3333, 0.1667, 0.1817], ["N", 0.5, 0.5, 0.1817], ["N", 0.6667, 0.8333, 0.1817], ["N", 0.5, 0.0, 0.1817], ["N", 0.6667, 0.3333, 0.1817], ["N", 0.8333, 0.6667, 0.1817], ["N", 0.8333, 0.1667, 0.1817], ["Ga", 0.0, 0.5, 0.2239], ["Ga", 0.1667, 0.8333, 0.2239], ["Ga", 0.0, 0.0, 0.2239], ["Ga", 0.1667, 0.3333, 0.2239], ["Ga", 0.3333, 0.6667, 0.2239], ["Ga", 0.3333, 0.1667, 0.2239], ["Ga", 0.5, 0.5, 0.2239], ["Ga", 0.6667, 0.8333, 0.2239], ["Ga", 0.5, 0.0, 0.2239], ["Ga", 0.6667, 0.3333, 0.2239], ["Ga", 0.8333, 0.6667, 0.2239], ["Ga", 0.8333, 0.1667, 0.2239], ["N", 0.1667, 0.6667, 0.2377], ["N", 0.3333, 1.0, 0.2377], ["N", 0.1667, 0.1667, 0.2377], ["N", 0.3333, 0.5, 0.2377], ["N", 0.5, 0.8333, 0.2377], ["N", 0.5, 0.3333, 0.2377], ["N", 0.6667, 0.6667, 0.2377], ["N", 0.8333, 1.0, 0.2377], ["N", 0.6667, 0.1667, 0.2377], ["N", 0.8333, 0.5, 0.2377], ["N", 0.0, 0.8333, 0.2377], ["N", 1.0, 0.3333, 0.2377], ["H", 0.3333, 1.0, 0.2597], ["H", 0.1667, 0.1667, 0.2597], ["H", 0.3333, 0.5, 0.2597], ["H", 0.5, 0.8333, 0.2597], ["H", 0.6667, 0.6667, 0.2597], ["H", 0.6667, 0.1667, 0.2597], ["H", 0.8333, 0.5, 0.2597], ["H", 0.0, 0.8333, 0.2597], ["H", 1.0, 0.3333, 0.2597], ["Ga", 0.4108, 0.2563, 0.863], ["O", 0.2553, 0.7008, 0.7374], ["Hf", 0.9533, 0.8529, 0.7309], ["Hf", 0.2567, 0.5399, 0.7616], ["O", 0.4682, 0.6239, 0.7496], ["O", 0.7482, 0.4755, 0.8039], ["Ga", 0.6834, 0.2007, 0.6619], ["Ga", 0.8581, 0.3951, 0.9374], ["Ga", 0.4919, 0.8541, 0.6571], ["O", 0.8939, 0.9738, 0.8522], ["O", 0.5576, 0.7355, 0.8574], ["O", 0.2661, 0.5129, 0.8018], ["O", 0.317, 0.8754, 0.6853], ["O", 0.2553, 0.3825, 0.7401], ["O", 0.5842, 0.9182, 0.7503], ["O", 0.0057, 0.022, 0.9613], ["Hf", 0.7087, 0.9052, 0.8869], ["O", 0.0105, 0.8765, 0.9056], ["O", 0.0388, 0.5022, 0.6415], ["O", 0.5159, 0.5136, 0.9582], ["O", 0.2751, 0.1282, 0.6483], ["O", 0.0464, 0.2084, 0.6907], ["O", 0.1373, 0.3038, 0.6426], ["O", 0.4733, 0.4112, 0.8349], ["O", 0.5127, 0.8658, 0.8014], ["O", 0.1559, 0.6393, 0.9064], ["Hf", 0.1059, 0.3672, 0.8256], ["O", 0.6309, 0.4276, 0.7113], ["Ga", 0.4931, 0.8432, 0.84], ["O", 0.511, 0.3769, 0.7635], ["O", 0.9823, 0.9705, 0.6436], ["Hf", 0.4274, 0.8735, 0.7236], ["O", 0.4388, 0.3343, 0.8991], ["Hf", 0.9509, 0.0136, 0.8103], ["O", 0.0806, 0.4986, 0.6937], ["Hf", 0.3421, 0.3556, 0.9321], ["Ga", 0.4996, 0.8586, 0.9463], ["O", 0.6326, 0.8138, 0.6451], ["Ga", 0.6616, 0.7673, 0.6832], ["O", 0.3209, 0.5041, 0.913], ["Hf", 0.9106, 0.665, 0.8212], ["O", 0.3496, 0.8544, 0.8581], ["O", 0.5504, 0.863, 0.9104], ["Ga", 0.6445, 0.0354, 0.7834], ["O", 0.5075, 0.0127, 0.9634], ["Ga", 0.1576, 0.6781, 0.9442], ["O", 0.963, 0.3367, 0.9171], ["O", 0.1365, 0.8257, 0.9594], ["O", 0.0049, 0.6978, 0.6922], ["Ga", 0.0156, 0.3431, 0.6659], ["O", 0.327, 0.7156, 0.9611], ["O", 0.3271, 0.7091, 0.6432], ["Ga", 0.6606, 0.6809, 0.9439], ["Ga", 0.9861, 0.1786, 0.9401], ["Ga", 0.5678, 0.4405, 0.7992], ["O", 0.4519, 0.0675, 0.7254], ["Ga", 0.5825, 0.5997, 0.8436], ["O", 0.5302, 0.2284, 0.6772], ["Hf", 0.1397, 0.4313, 0.8951], ["O", 0.0057, 0.5248, 0.9617], ["O", 0.7647, 0.767, 0.7478], ["O", 0.0218, 0.7402, 0.7486], ["O", 0.6303, 0.0024, 0.8601], ["O", 0.7778, 0.9788, 0.7901], ["Ga", 0.4969, 0.0499, 0.8729], ["Hf", 0.1447, 0.1869, 0.7241], ["Hf", 0.8667, 0.678, 0.8911], ["O", 0.9622, 0.8446, 0.8036], ["O", 0.8265, 0.4418, 0.743], ["Hf", 0.3396, 0.0803, 0.6879], ["O", 0.7584, 0.6297, 0.8534], ["Hf", 0.6465, 0.2662, 0.728], ["O", 0.614, 0.6354, 0.8031], ["O", 0.0185, 0.708, 0.8595], ["O", 0.794, 0.6447, 0.6457], ["Hf", 0.0181, 0.5809, 0.729], ["O", 0.0262, 0.0366, 0.7513], ["O", 0.3737, 0.2002, 0.9585], ["O", 0.685, 0.2056, 0.7704], ["O", 0.1696, 0.3217, 0.9615], ["O", 0.8337, 0.716, 0.96], ["O", 0.5427, 0.0285, 0.6433], ["O", 0.1434, 0.2227, 0.9142], ["O", 0.5451, 0.8415, 0.6943], ["Hf", 0.6269, 0.4568, 0.6671], ["O", 0.3445, 0.254, 0.71], ["Hf", 0.0579, 0.0843, 0.8811], ["O", 0.0488, 0.4546, 0.7581], ["Ga", 0.1808, 0.7041, 0.8683], ["O", 0.5118, 0.1826, 0.8489], ["O", 0.4642, 0.0725, 0.9094], ["Hf", 0.4724, 0.4551, 0.7284], ["O", 0.7502, 0.2286, 0.6995], ["O", 0.6279, 0.8117, 0.9628], ["O", 0.1081, 0.2018, 0.8083], ["O", 0.715, 0.7251, 0.906], ["O", 0.0122, 0.5805, 0.8048], ["Ga", 0.004, 0.8717, 0.945], ["Ga", 0.9499, 0.7987, 0.6631], ["O", 0.8762, 0.0437, 0.9084], ["Hf", 0.1491, 0.6745, 0.6671], ["O", 0.8455, 0.8301, 0.6919], ["Ga", 0.1131, 0.1384, 0.6599], ["O", 0.8467, 0.2057, 0.6462], ["O", 0.8416, 0.5223, 0.9132], ["O", 0.7118, 0.3621, 0.6413], ["O", 0.0857, 0.2757, 0.8645], ["O", 0.1302, 0.0127, 0.7004], ["O", 0.9137, 0.2897, 0.8116], ["O", 0.1565, 0.5321, 0.8567], ["O", 0.4836, 0.4425, 0.642], ["O", 0.8493, 0.1862, 0.9614], ["Ga", 0.5084, 0.1629, 0.9424], ["O", 0.2253, 0.1184, 0.8621], ["Hf", 0.8704, 0.4017, 0.7854], ["Hf", 0.6304, 0.7748, 0.7729], ["O", 0.0996, 0.7932, 0.6417], ["O", 0.6804, 0.3167, 0.957], ["O", 0.5572, 0.584, 0.692]]}, "structure_after_r2scan": {"lattice_angstrom": [[9.567, 5.524, 0.0], [-9.567, 5.524, 0.0], [0.0, 0.0, 46.395]], "sites_fractional": [["Ga", 0.9997, 0.4968, 0.6034], ["Ga", 0.1569, 0.8279, 0.6035], ["Ga", 0.9936, 0.9924, 0.6036], ["Ga", 0.1627, 0.3291, 0.6038], ["Ga", 0.3292, 0.6663, 0.6037], ["Ga", 0.3267, 0.1618, 0.6083], ["Ga", 0.4948, 0.4912, 0.6047], ["Ga", 0.6634, 0.8267, 0.6056], ["Ga", 0.5039, 0.0031, 0.6034], ["Ga", 0.6702, 0.3344, 0.6029], ["Ga", 0.8253, 0.6582, 0.6051], ["Ga", 0.836, 0.1698, 0.6065], ["N", 0.1647, 0.6663, 0.5897], ["N", 0.3303, 0.9967, 0.5929], ["N", 0.1637, 0.1611, 0.5911], ["N", 0.3305, 0.4985, 0.5917], ["N", 0.4995, 0.8324, 0.591], ["N", 0.4953, 0.3228, 0.591], ["N", 0.6611, 0.6608, 0.591], ["N", 0.8281, 0.9982, 0.5923], ["N", 0.6701, 0.1674, 0.5904], ["N", 0.8358, 0.5013, 0.5898], ["N", 0.9905, 0.8264, 0.59], ["N", 0.9982, 0.3302, 0.5898], ["Ga", 0.1664, 0.6666, 0.5483], ["Ga", 0.3329, 0.0004, 0.5496], ["Ga", 0.167, 0.1659, 0.5491], ["Ga", 0.3331, 0.4999, 0.5491], ["Ga", 0.5003, 0.8332, 0.5489], ["Ga", 0.4987, 0.331, 0.5491], ["Ga", 0.6662, 0.666, 0.549], ["Ga", 0.8323, 0.0003, 0.5495], ["Ga", 0.668, 0.1672, 0.5486], ["Ga", 0.8342, 0.5011, 0.5483], ["Ga", 0.9982, 0.832, 0.5484], ["Ga", 0.9994, 0.3326, 0.5485], ["N", 0.0, 0.5, 0.535], ["N", 0.1667, 0.8333, 0.535], ["N", 0.0, 0.0, 0.535], ["N", 0.1667, 0.3333, 0.535], ["N", 0.3333, 0.6667, 0.535], ["N", 0.3333, 0.1667, 0.535], ["N", 0.5, 0.5, 0.535], ["N", 0.6667, 0.8333, 0.535], ["N", 0.5, 0.0, 0.535], ["N", 0.6667, 0.3333, 0.535], ["N", 0.8333, 0.6667, 0.535], ["N", 0.8333, 0.1667, 0.535], ["Ga", 0.0, 0.5, 0.4928], ["Ga", 0.1667, 0.8333, 0.4928], ["Ga", 0.0, 0.0, 0.4928], ["Ga", 0.1667, 0.3333, 0.4928], ["Ga", 0.3333, 0.6667, 0.4928], ["Ga", 0.3333, 0.1667, 0.4928], ["Ga", 0.5, 0.5, 0.4928], ["Ga", 0.6667, 0.8333, 0.4928], ["Ga", 0.5, 0.0, 0.4928], ["Ga", 0.6667, 0.3333, 0.4928], ["Ga", 0.8333, 0.6667, 0.4928], ["Ga", 0.8333, 0.1667, 0.4928], ["N", 0.1667, 0.6667, 0.479], ["N", 0.3333, 1.0, 0.479], ["N", 0.1667, 0.1667, 0.479], ["N", 0.3333, 0.5, 0.479], ["N", 0.5, 0.8333, 0.479], ["N", 0.5, 0.3333, 0.479], ["N", 0.6667, 0.6667, 0.479], ["N", 0.8333, 1.0, 0.479], ["N", 0.6667, 0.1667, 0.479], ["N", 0.8333, 0.5, 0.479], ["N", 0.0, 0.8333, 0.479], ["N", 1.0, 0.3333, 0.479], ["Ga", 0.1667, 0.6667, 0.4368], ["Ga", 0.3333, 1.0, 0.4368], ["Ga", 0.1667, 0.1667, 0.4368], ["Ga", 0.3333, 0.5, 0.4368], ["Ga", 0.5, 0.8333, 0.4368], ["Ga", 0.5, 0.3333, 0.4368], ["Ga", 0.6667, 0.6667, 0.4368], ["Ga", 0.8333, 1.0, 0.4368], ["Ga", 0.6667, 0.1667, 0.4368], ["Ga", 0.8333, 0.5, 0.4368], ["Ga", 0.0, 0.8333, 0.4368], ["Ga", 1.0, 0.3333, 0.4368], ["N", 0.0, 0.5, 0.423], ["N", 0.1667, 0.8333, 0.423], ["N", 0.0, 0.0, 0.423], ["N", 0.1667, 0.3333, 0.423], ["N", 0.3333, 0.6667, 0.423], ["N", 0.3333, 0.1667, 0.423], ["N", 0.5, 0.5, 0.423], ["N", 0.6667, 0.8333, 0.423], ["N", 0.5, 0.0, 0.423], ["N", 0.6667, 0.3333, 0.423], ["N", 0.8333, 0.6667, 0.423], ["N", 0.8333, 0.1667, 0.423], ["Ga", 0.0, 0.5, 0.3808], ["Ga", 0.1667, 0.8333, 0.3808], ["Ga", 0.0, 0.0, 0.3808], ["Ga", 0.1667, 0.3333, 0.3808], ["Ga", 0.3333, 0.6667, 0.3808], ["Ga", 0.3333, 0.1667, 0.3808], ["Ga", 0.5, 0.5, 0.3808], ["Ga", 0.6667, 0.8333, 0.3808], ["Ga", 0.5, 0.0, 0.3808], ["Ga", 0.6667, 0.3333, 0.3808], ["Ga", 0.8333, 0.6667, 0.3808], ["Ga", 0.8333, 0.1667, 0.3808], ["N", 0.1667, 0.6667, 0.367], ["N", 0.3333, 1.0, 0.367], ["N", 0.1667, 0.1667, 0.367], ["N", 0.3333, 0.5, 0.367], ["N", 0.5, 0.8333, 0.367], ["N", 0.5, 0.3333, 0.367], ["N", 0.6667, 0.6667, 0.367], ["N", 0.8333, 1.0, 0.367], ["N", 0.6667, 0.1667, 0.367], ["N", 0.8333, 0.5, 0.367], ["N", 0.0, 0.8333, 0.367], ["N", 1.0, 0.3333, 0.367], ["H", 0.3333, 1.0, 0.3451], ["H", 0.1667, 0.1667, 0.3451], ["H", 0.3333, 0.5, 0.3451], ["H", 0.5, 0.8333, 0.3451], ["H", 0.6667, 0.6667, 0.3451], ["H", 0.6667, 0.1667, 0.3451], ["H", 0.8333, 0.5, 0.3451], ["H", 0.0, 0.8333, 0.3451], ["H", 1.0, 0.3333, 0.3451], ["Ga", 0.0044, 0.502, 0.0015], ["Ga", 0.1678, 0.8361, 0.0003], ["Ga", 0.004, 0.0079, 0.0013], ["Ga", 0.1697, 0.3359, 0.9993], ["Ga", 0.3363, 0.6725, 0.0003], ["Ga", 0.3391, 0.1709, 0.9985], ["Ga", 0.5046, 0.5029, 0.9991], ["Ga", 0.6682, 0.835, 0.0019], ["Ga", 0.5044, 0.0039, 0.0028], ["Ga", 0.6714, 0.3342, 0.9977], ["Ga", 0.8369, 0.6725, 0.0], ["Ga", 0.8368, 0.1711, 0.9995], ["N", 0.1695, 0.6711, 0.0143], ["N", 0.3342, 0.0026, 0.0134], ["N", 0.1742, 0.1707, 0.0141], ["N", 0.3384, 0.5056, 0.0127], ["N", 0.5019, 0.8357, 0.0151], ["N", 0.5064, 0.3371, 0.0129], ["N", 0.6693, 0.6678, 0.0142], ["N", 0.8345, 0.0032, 0.014], ["N", 0.6717, 0.172, 0.0144], ["N", 0.8348, 0.5031, 0.0125], ["N", 0.0028, 0.838, 0.014], ["N", 0.0047, 0.3366, 0.0146], ["Ga", 0.1672, 0.6674, 0.0562], ["Ga", 0.3328, 0.0007, 0.0558], ["Ga", 0.1684, 0.1676, 0.0558], ["Ga", 0.3339, 0.5005, 0.0553], ["Ga", 0.4999, 0.8333, 0.0566], ["Ga", 0.5012, 0.3337, 0.0552], ["Ga", 0.6667, 0.6662, 0.056], ["Ga", 0.8335, 0.001, 0.056], ["Ga", 0.6682, 0.1683, 0.056], ["Ga", 0.8326, 0.4998, 0.0553], ["Ga", 0.0003, 0.8339, 0.056], ["Ga", 0.0009, 0.3334, 0.056], ["N", 0.0, 0.5, 0.0698], ["N", 0.1667, 0.8333, 0.0698], ["N", 0.0, 0.0, 0.0698], ["N", 0.1667, 0.3333, 0.0698], ["N", 0.3333, 0.6667, 0.0698], ["N", 0.3333, 0.1667, 0.0698], ["N", 0.5, 0.5, 0.0698], ["N", 0.6667, 0.8333, 0.0698], ["N", 0.5, 0.0, 0.0698], ["N", 0.6667, 0.3333, 0.0698], ["N", 0.8333, 0.6667, 0.0698], ["N", 0.8333, 0.1667, 0.0698], ["Ga", 0.0, 0.5, 0.112], ["Ga", 0.1667, 0.8333, 0.112], ["Ga", 0.0, 0.0, 0.112], ["Ga", 0.1667, 0.3333, 0.112], ["Ga", 0.3333, 0.6667, 0.112], ["Ga", 0.3333, 0.1667, 0.112], ["Ga", 0.5, 0.5, 0.112], ["Ga", 0.6667, 0.8333, 0.112], ["Ga", 0.5, 0.0, 0.112], ["Ga", 0.6667, 0.3333, 0.112], ["Ga", 0.8333, 0.6667, 0.112], ["Ga", 0.8333, 0.1667, 0.112], ["N", 0.1667, 0.6667, 0.1258], ["N", 0.3333, 1.0, 0.1258], ["N", 0.1667, 0.1667, 0.1258], ["N", 0.3333, 0.5, 0.1258], ["N", 0.5, 0.8333, 0.1258], ["N", 0.5, 0.3333, 0.1258], ["N", 0.6667, 0.6667, 0.1258], ["N", 0.8333, 1.0, 0.1258], ["N", 0.6667, 0.1667, 0.1258], ["N", 0.8333, 0.5, 0.1258], ["N", 0.0, 0.8333, 0.1258], ["N", 1.0, 0.3333, 0.1258], ["Ga", 0.1667, 0.6667, 0.1679], ["Ga", 0.3333, 1.0, 0.1679], ["Ga", 0.1667, 0.1667, 0.1679], ["Ga", 0.3333, 0.5, 0.1679], ["Ga", 0.5, 0.8333, 0.1679], ["Ga", 0.5, 0.3333, 0.1679], ["Ga", 0.6667, 0.6667, 0.1679], ["Ga", 0.8333, 1.0, 0.1679], ["Ga", 0.6667, 0.1667, 0.1679], ["Ga", 0.8333, 0.5, 0.1679], ["Ga", 0.0, 0.8333, 0.1679], ["Ga", 1.0, 0.3333, 0.1679], ["N", 0.0, 0.5, 0.1817], ["N", 0.1667, 0.8333, 0.1817], ["N", 0.0, 0.0, 0.1817], ["N", 0.1667, 0.3333, 0.1817], ["N", 0.3333, 0.6667, 0.1817], ["N", 0.3333, 0.1667, 0.1817], ["N", 0.5, 0.5, 0.1817], ["N", 0.6667, 0.8333, 0.1817], ["N", 0.5, 0.0, 0.1817], ["N", 0.6667, 0.3333, 0.1817], ["N", 0.8333, 0.6667, 0.1817], ["N", 0.8333, 0.1667, 0.1817], ["Ga", 0.0, 0.5, 0.2239], ["Ga", 0.1667, 0.8333, 0.2239], ["Ga", 0.0, 0.0, 0.2239], ["Ga", 0.1667, 0.3333, 0.2239], ["Ga", 0.3333, 0.6667, 0.2239], ["Ga", 0.3333, 0.1667, 0.2239], ["Ga", 0.5, 0.5, 0.2239], ["Ga", 0.6667, 0.8333, 0.2239], ["Ga", 0.5, 0.0, 0.2239], ["Ga", 0.6667, 0.3333, 0.2239], ["Ga", 0.8333, 0.6667, 0.2239], ["Ga", 0.8333, 0.1667, 0.2239], ["N", 0.1667, 0.6667, 0.2377], ["N", 0.3333, 1.0, 0.2377], ["N", 0.1667, 0.1667, 0.2377], ["N", 0.3333, 0.5, 0.2377], ["N", 0.5, 0.8333, 0.2377], ["N", 0.5, 0.3333, 0.2377], ["N", 0.6667, 0.6667, 0.2377], ["N", 0.8333, 1.0, 0.2377], ["N", 0.6667, 0.1667, 0.2377], ["N", 0.8333, 0.5, 0.2377], ["N", 0.0, 0.8333, 0.2377], ["N", 1.0, 0.3333, 0.2377], ["H", 0.3333, 1.0, 0.2597], ["H", 0.1667, 0.1667, 0.2597], ["H", 0.3333, 0.5, 0.2597], ["H", 0.5, 0.8333, 0.2597], ["H", 0.6667, 0.6667, 0.2597], ["H", 0.6667, 0.1667, 0.2597], ["H", 0.8333, 0.5, 0.2597], ["H", 0.0, 0.8333, 0.2597], ["H", 1.0, 0.3333, 0.2597], ["Ga", 0.4221, 0.2415, 0.8637], ["O", 0.2669, 0.6938, 0.7386], ["Hf", 0.9619, 0.8411, 0.7298], ["Hf", 0.2694, 0.5317, 0.7624], ["O", 0.4795, 0.6078, 0.7509], ["O", 0.7587, 0.4567, 0.8054], ["Ga", 0.6828, 0.196, 0.6624], ["Ga", 0.868, 0.3737, 0.9388], ["Ga", 0.4905, 0.8469, 0.658], ["O", 0.9047, 0.9635, 0.8529], ["O", 0.5708, 0.7214, 0.8572], ["O", 0.281, 0.5011, 0.8022], ["O", 0.3218, 0.868, 0.6855], ["O", 0.2635, 0.3707, 0.7414], ["O", 0.59, 0.9044, 0.7504], ["O", 0.0047, 0.0146, 0.9616], ["Hf", 0.7217, 0.8936, 0.8868], ["O", 0.0161, 0.8628, 0.9059], ["O", 0.0421, 0.4991, 0.6418], ["O", 0.5202, 0.5066, 0.9586], ["O", 0.2706, 0.1207, 0.6477], ["O", 0.0492, 0.2069, 0.6914], ["O", 0.1357, 0.2953, 0.6427], ["O", 0.4816, 0.3945, 0.8351], ["O", 0.5252, 0.8486, 0.8019], ["O", 0.1698, 0.635, 0.9062], ["Hf", 0.1257, 0.3526, 0.8265], ["O", 0.6319, 0.4076, 0.7105], ["Ga", 0.5041, 0.8277, 0.8405], ["O", 0.5311, 0.3597, 0.763], ["O", 0.9782, 0.9644, 0.6435], ["Hf", 0.4343, 0.8692, 0.7243], ["O", 0.4519, 0.3162, 0.9004], ["Hf", 0.9618, 0.0005, 0.8111], ["O", 0.0833, 0.496, 0.694], ["Hf", 0.351, 0.3423, 0.9322], ["Ga", 0.5037, 0.8542, 0.9452], ["O", 0.6282, 0.8025, 0.6452], ["Ga", 0.6602, 0.755, 0.6829], ["O", 0.3347, 0.4904, 0.9116], ["Hf", 0.9181, 0.6504, 0.8221], ["O", 0.3628, 0.8448, 0.8581], ["O", 0.5618, 0.8497, 0.9102], ["Ga", 0.655, 0.0182, 0.7838], ["O", 0.5149, 0.0075, 0.9634], ["Ga", 0.1599, 0.6715, 0.944], ["O", 0.9806, 0.3272, 0.9167], ["O", 0.1361, 0.8175, 0.9596], ["O", 0.0081, 0.6974, 0.6937], ["Ga", 0.0192, 0.3394, 0.666], ["O", 0.3308, 0.7123, 0.9607], ["O", 0.3261, 0.7047, 0.6432], ["Ga", 0.6629, 0.6749, 0.9438], ["Ga", 0.9961, 0.1746, 0.9394], ["Ga", 0.5795, 0.4215, 0.7997], ["O", 0.4585, 0.0639, 0.7249], ["Ga", 0.5929, 0.5835, 0.8436], ["O", 0.5206, 0.2199, 0.6717], ["Hf", 0.1556, 0.433, 0.8947], ["O", 0.0148, 0.5153, 0.9619], ["O", 0.7769, 0.753, 0.7484], ["O", 0.0384, 0.7385, 0.7492], ["O", 0.6427, 0.9893, 0.8598], ["O", 0.7898, 0.9642, 0.79], ["Ga", 0.5103, 0.0371, 0.8731], ["Hf", 0.1476, 0.1789, 0.7242], ["Hf", 0.8746, 0.6606, 0.8922], ["O", 0.971, 0.8311, 0.8051], ["O", 0.8377, 0.4351, 0.7448], ["Hf", 0.3438, 0.0752, 0.6874], ["O", 0.766, 0.611, 0.8545], ["Hf", 0.6544, 0.2609, 0.7323], ["O", 0.6285, 0.618, 0.8031], ["O", 0.0267, 0.6955, 0.8602], ["O", 0.7953, 0.6396, 0.6457], ["Hf", 0.0298, 0.5755, 0.7307], ["O", 0.0351, 0.0241, 0.7505], ["O", 0.3808, 0.1916, 0.959], ["O", 0.6985, 0.1918, 0.7724], ["O", 0.1765, 0.3184, 0.961], ["O", 0.8354, 0.7101, 0.9603], ["O", 0.5483, 0.021, 0.6433], ["O", 0.157, 0.1957, 0.9163], ["O", 0.5438, 0.8282, 0.6947], ["Hf", 0.6267, 0.4473, 0.6668], ["O", 0.3472, 0.2414, 0.7106], ["Hf", 0.0718, 0.0727, 0.882], ["O", 0.061, 0.446, 0.7587], ["Ga", 0.1921, 0.6973, 0.8677], ["O", 0.5265, 0.1719, 0.8496], ["O", 0.4771, 0.0558, 0.9099], ["Hf", 0.4799, 0.4404, 0.7292], ["O", 0.7379, 0.2165, 0.7004], ["O", 0.6295, 0.805, 0.9629], ["O", 0.1244, 0.1859, 0.8097], ["O", 0.7243, 0.7123, 0.9063], ["O", 0.0237, 0.5715, 0.8051], ["Ga", 0.0042, 0.8649, 0.9451], ["Ga", 0.9499, 0.7947, 0.6632], ["O", 0.885, 0.0357, 0.9087], ["Hf", 0.1501, 0.6717, 0.6675], ["O", 0.844, 0.8216, 0.6921], ["Ga", 0.1107, 0.129, 0.6608], ["O", 0.8478, 0.2029, 0.6468], ["O", 0.857, 0.5075, 0.9141], ["O", 0.7212, 0.3617, 0.6414], ["O", 0.1074, 0.2702, 0.8662], ["O", 0.1299, 0.0084, 0.6977], ["O", 0.9344, 0.2797, 0.8129], ["O", 0.1726, 0.5271, 0.856], ["O", 0.4866, 0.4437, 0.6422], ["O", 0.8605, 0.1953, 0.9609], ["Ga", 0.5157, 0.1569, 0.9418], ["O", 0.2374, 0.1028, 0.8629], ["Hf", 0.8867, 0.3897, 0.7871], ["Hf", 0.6422, 0.7592, 0.7735], ["O", 0.0995, 0.7886, 0.642], ["O", 0.685, 0.3101, 0.9571], ["O", 0.5612, 0.572, 0.6933]]}, "definitions": "The barrier for holes is the channel's valence edge less the insulator's, and that for electrons is the insulator's conduction edge less the channel's. By our own rule, the glass's valence edge passes over one filled level for every 20 anions, which in oxides usually puts it 0.2 to 0.7 eV under the highest, and with nitrogen can put it further. Its conduction edge passes over up to as many empty levels that are spread over fewer than ten atoms.", "run_times": ["r²SCAN and HSE06 on the channel's crystal (4 atoms): 11 s on 16 vCPUs (Intel Xeon).", "melt, quench and vibrations of the glass with PET-MAD, 6 runs (110 atoms): 1,076 to 1,685 s each on 4 vCPUs (Intel Xeon).", "r²SCAN relaxation of the glass in the DFT code, 6 runs (110 atoms): 216 to 539 s each on 16 vCPUs (AMD EPYC).", "levels of the glass in the DFT code, once with HSE06 and twice with dielectric-dependent PBE0, 6 runs (110 atoms): 463 to 854 s each on 16 vCPUs (AMD EPYC, Intel Xeon).", "melt and quench of the insulator on the channel with PET-MAD, 10 runs (287 atoms): 1,019 to 2,301 s each on 16 vCPUs (AMD EPYC).", "r²SCAN relaxation of the stack in the DFT code, 10 runs (377 atoms): 368 to 725 s each on 16 vCPUs (AMD EPYC, Intel Xeon)."]}